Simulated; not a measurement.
{"formula": "Hf6RhIn2", "space_group": "P-62m", "property": "electric field gradients and quadrupole couplings", "method": {"name": "r²SCAN", "program": "dft", "known_error": "In our tests on 74 crystals, 83 quadrupole couplings of various elements lay typically 10% from the measured ones, and within 25% four times in five, though small ones can be far off."}, "notes": ["The gradients are for atoms at rest. Vzz is the tensor's principal value of largest size. A coupling is the size of eQVzz/h, for the isotope's tabulated quadrupole moment Q (Stone, IAEA, INDC(NDS)-0833, 2021). A site's number counts its element's sites in the structure's order.", "Spin–orbit coupling is left out, which can move the gradients at and beside Hf and In. In our tests it moved some heavy elements' by next to nothing, and Bi's in Bi₂Se₃ by over half."], "caution": "Some of these results are doubtful; see the notes after them.", "structure": {"cell": {"a": 8.09, "c": 3.372}, "sites": [["Hf", "3f", 0.3906, 0, 0], ["Hf", "3g", 0.7469, 0, 0.5], ["Rh", "1a", 0, 0, 0], ["In", "2d", "1/3", "2/3", 0.5]], "relaxed_in": "r²SCAN", "starting_structure": "a calculated one from the Alexandria database"}, "values": {"sites": {"Hf1": {"Vzz_1e21_V_per_m2": 19.1, "asymmetry": 0.98, "isotope": "177Hf", "quadrupole_coupling_size_MHz": 1553, "highest_NQR_line_MHz": 298}, "Hf2": {"Vzz_1e21_V_per_m2": -10.2, "asymmetry": 0.57, "isotope": "177Hf", "quadrupole_coupling_size_MHz": 829, "highest_NQR_line_MHz": 172}, "Rh": {"Vzz_1e21_V_per_m2": 20.4, "asymmetry": 0.0}, "In": {"Vzz_1e21_V_per_m2": 16.4, "asymmetry": 0.0, "Vzz_axis": "along c (towards a neighbouring In)", "isotope": "115In", "quadrupole_coupling_size_MHz": 307, "highest_NQR_line_MHz": 51.2}}}, "ground_state": {"method": "r²SCAN", "program": "dft", "energy_above_hull_meV_per_atom": 5, "magnetic_order": "none"}, "notes_on_the_results": {"notes": ["By Löwdin's projections, In's p orbital along the axis of Vzz holds 0.73 electrons, and the two across it 0.97 each on average. These counts move charge from anions to cations, so they compare only between sites with like neighbours, and to about 0.03 electron. In our tests such counts followed large changes of a gradient, but not always those of about 10%.", "At Hf1, Hf2 and Rh, a coarser mesh of k-points may change the gradient by up to a quarter, or by 0.04 × 10²¹ V/m² where it is small.", "Where the asymmetry is near 1, Vzz's sign and axis say little."]}, "run_times": {"this_property": ["r²SCAN single point with electric field gradients (9 atoms, 2,400 k-points): 65 s on 16 vCPUs (Intel Xeon).", "r²SCAN single point with electric field gradients (9 atoms, 1,216 k-points): 83 s on 4 vCPUs (Intel Xeon).", "r²SCAN single point (9 atoms, 540 k-points): 78 s on 4 vCPUs (Intel Xeon).", "Together these used 28 vCPU-minutes."]}}